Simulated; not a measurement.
{"formula": "TlNpSn2I8", "space_group": "P2/m", "property": "Bader charges", "method": {"name": "r²SCAN+U (U = 1 eV on Np), with Bader's analysis of the density", "program": "our DFT code", "known_error": "In our tests on over 100 crystals, our DFT code's and VASP's mean charges of an element differed by 0.01 e in the median, and by about 0.3 e at most, in perchlorates, where our DFT code's match a calculation with all the electrons."}, "notes": ["Sites are numbered by element in the order of the structure's list, and are given only where an element's atoms differ by 0.05 e or more.", "A Bader charge is not an oxidation state: in a salt it's usually smaller, and in an alloy it also counts how the atoms share the space.", "Our own script averages the atoms' charges, and gives any maximum of the density on a bond between two like atoms of a non-metal or metalloid to those atoms.", "The values leave out spin–orbit coupling.", "The remaining notes are on the crystal's structure and ground state.", "The ground state's moments on neptunium are the spins alone, without the orbital moments that spin–orbit coupling brings. The real moments on neptunium, and their order, may be quite different, or they may vanish.", "With spin–orbit coupling a gap in r²SCAN+U is usually too narrow, so it needn't be nearer the real one than the gap without.", "r²SCAN+U can choose the wrong magnetic order, or give one to a crystal that really has none."], "caution": "The crystal's structure or ground state is in some doubt; see the notes after the results.", "structure": {"cell": {"a": 7.391, "b": 9.483, "c": 7.775, "beta": 90.91}, "sites": [["Tl", "1a", 0, 0, 0], ["Np", "1b", 0, 0.5, 0], ["Sn", "2l", 0.5, 0.2454, 0.5], ["I", "2m", 0.2673, 0, 0.6366], ["I", "2n", 0.2409, 0.5, 0.6675], ["I", "4o", 0.2577, 0.2699, 0.1565]], "relaxed_in": "r²SCAN+U (U = 1 eV on Np)", "starting_structure": "a calculated one from the Alexandria database"}, "values": {"mean_charges_e": {"Tl": 0.6, "Np": 1.85, "Sn": 1.02, "I": -0.56}, "charges_of_unlike_sites_e": {"I1": -0.5, "I2": -0.59, "I3": -0.58}, "mean_basin_volumes_Å3": {"Tl": 33.1, "Np": 24.0, "Sn": 26.5, "I": 52.7}}, "ground_state": {"method": "r²SCAN+U", "program": "our DFT code", "energy_above_hull_meV_per_atom": 43, "magnetic_order": "ferromagnetic", "kind_of_order_is_decided_in_this_method": false}, "notes_on_the_results": {"notes": ["The basins leave out 2% of the cell, where the density is under 0.001 electrons per bohr³.", "The remaining notes are on the crystal's structure and ground state.", "The magnetic order is undecided, since the lowest states are too close to rank with confidence. The spins lie 7.4 Å or more apart and hardly couple, so they would be paramagnetic at all but the lowest temperatures.", "The gap depends on the order: in r²SCAN+U and on the same k-points, another state, with opposed spins and no net moment, has a gap that is 0.17 eV wider."]}, "run_times": {"this_property": ["Our DFT code, r²SCAN+U single point with Bader charges (12 atoms, 90 k-points, spin-polarised): 93 s on 16 vCPUs (Intel Xeon)."]}}